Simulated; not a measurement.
{"formula": "LaNiIn", "space_group": "P-62m", "property": "phonon spectrum", "method": {"name": "harmonic phonons by finite displacements in r²SCAN", "program": "The DFT code for the forces and phonopy 4.13 for the interpolation, with our own scripts for the force constants and sums", "known_error": "In our tests on crystals that r²SCAN makes metals without moments, the entropy at 298 K was typically 2% from the measured one and at worst 13% too low (13 crystals), the highest optical frequency at Γ, without any longitudinal shift, typically 4% and at worst 14% (14), and the zone's boundary wasn't tested."}, "notes": ["The force constants are from frozen waves at 6 distinct wavevectors, on a superlattice that is at least 15 Å across.", "The electrons are smeared by 0.15 eV, which weakens any anomaly that comes from the Fermi surface.", "The sums over the modes are given whether or not the crystal survives to each temperature, and leave out anharmonicity, thermal expansion and the electrons' part.", "The k-points can move a metal's low modes far: in our tests a denser mesh raised one by half in one metal, and made a large imaginary one real in another.", "An instability that the Fermi surface causes between the calculated wavevectors could be missed, as could a weak one to a uniform strain.", "The Debye temperature is that of a Debye spectrum with the same mean frequency, and can lie far from the usual one, which rests on the sound waves.", "The dispersion's lines are in the reciprocal axes of the conventional cell, and run from Γ up to the wave that doubles the primitive cell. A point with * is interpolated, which is least sure for the lowest branches, and can make a real mode imaginary.", "The remaining notes are on the crystal's structure and ground state.", "A real form can lie above another if it is made at high pressure or temperature. DFT can also misrank two forms, as r²SCAN puts rutile above anatase, and hcp Co above bcc."], "caution": "The crystal's structure or ground state is in some doubt; see the notes after the results.", "values": {"has_imaginary_modes": false, "highest_frequency_cm-1": 195, "optical_frequencies_at_gamma_cm-1": [76, 79, 79, 81, 81, 87, 93, 93, 99, 99, 102, 102, 103, 108, 111, 111, 123, 133, 133, 140, 146, 146, 155, 179], "frequencies_at_zone_boundary_cm-1": {"A": [40, 40, 72, 72, 73, 73, 85, 85, 92, 95, 95, 98, 99, 101, 104, 104, 105, 113, 116, 117, 117, 119, 142, 142, 152, 152, 193], "M": [44, 47, 55, 60, 63, 76, 79, 81, 87, 94, 95, 101, 104, 104, 108, 110, 111, 115, 118, 118, 122, 123, 129, 148, 151, 152, 180], "L": [50, 54, 65, 65, 68, 71, 81, 83, 84, 85, 89, 91, 94, 104, 106, 107, 112, 115, 116, 118, 131, 136, 138, 138, 143, 149, 195]}, "dispersion_cm-1": {"(ζ, 0, 0)": {"ζ = 0": [0, 0, 0, 76, 79, 79, 81, 81, 87, 93, 93, 99, 99, 102, 102, 103, 108, 111, 111, 123, 133, 133, 140, 146, 146, 155, 179], "ζ = 1/4*": [24, 31, 46, 64, 74, 75, 78, 82, 87, 92, 96, 99, 103, 104, 105, 106, 108, 111, 114, 124, 127, 129, 135, 147, 149, 154, 179], "ζ = 1/2": [44, 47, 55, 60, 63, 76, 79, 81, 87, 94, 95, 101, 104, 104, 108, 110, 111, 115, 118, 118, 122, 123, 129, 148, 151, 152, 180]}, "(ζ, ζ, 0)": {"ζ = 0": [0, 0, 0, 76, 79, 79, 81, 81, 87, 93, 93, 99, 99, 102, 102, 103, 108, 111, 111, 123, 133, 133, 140, 146, 146, 155, 179], "ζ = 1/3*": [48, 53, 53, 60, 66, 66, 84, 84, 90, 95, 95, 95, 107, 108, 108, 108, 108, 115, 116, 121, 121, 125, 125, 147, 152, 152, 180], "ζ = 1/2": [44, 47, 55, 60, 63, 76, 79, 81, 87, 94, 95, 101, 104, 104, 108, 110, 111, 115, 118, 118, 122, 123, 129, 148, 151, 152, 180]}, "(0, 0, ζ)": {"ζ = 0": [0, 0, 0, 76, 79, 79, 81, 81, 87, 93, 93, 99, 99, 102, 102, 103, 108, 111, 111, 123, 133, 133, 140, 146, 146, 155, 179], "ζ = 1/4": [45, 45, 65, 69, 69, 74, 74, 81, 82, 89, 89, 98, 98, 100, 100, 100, 111, 116, 122, 122, 126, 138, 138, 142, 145, 145, 184], "ζ = 1/2": [40, 40, 72, 72, 73, 73, 85, 85, 92, 95, 95, 98, 99, 101, 104, 104, 105, 113, 116, 117, 117, 119, 142, 142, 152, 152, 193]}}, "density_of_states": {"bin_width_cm-1": 10, "percent_of_modes": [0, 0, 1, 1, 4, 4, 6, 7, 13, 11, 13, 11, 7, 8, 9, 1, 0, 1, 2, 1]}, "mean_frequency_cm-1": 103, "mean_frequency_by_element_cm-1": {"La": 93, "Ni": 107, "In": 107}, "debye_temperature_of_the_mean_frequency_K": 197, "widest_gap_cm-1": 24, "branch_groups": [{"branches": 26, "range_cm-1": [0, 155], "kinetic_energy_percent": {"La": 35, "In": 33, "Ni": 32}}, {"branches": 1, "range_cm-1": [179, 195], "kinetic_energy_percent": {"Ni": 70, "In": 29}}], "zero_point_energy_meV_per_atom": 19.1, "vibrational_free_energy_meV_per_atom": {"50 K": 18, "100 K": 11, "200 K": -18, "298 K": -58, "600 K": -227, "1000 K": -510}, "vibrational_entropy_J_per_K_mol_atoms": {"50 K": 7.1, "100 K": 19.1, "200 K": 34.7, "298 K": 44.3, "600 K": 61.5, "1000 K": 74.2}, "isochoric_heat_capacity_J_per_K_mol_atoms": {"50 K": 13.0, "100 K": 20.7, "200 K": 23.7, "298 K": 24.4, "600 K": 24.8, "1000 K": 24.9}, "isochoric_specific_heat_at_298_K_J_per_g_K": 0.234, "mean_on_site_force_constant_N_per_m": {"La": 80, "Ni": 43, "In": 86}, "rms_displacement_along_one_axis_at_298_K_Å": {"La": 0.101, "Ni": 0.122, "In": 0.099}, "rms_displacement_along_one_axis_at_0_K_Å": {"La": 0.039, "Ni": 0.054, "In": 0.04}, "rms_displacement_by_axis_at_298_K_Å": {"La": {"c": 0.099, "perpendicular to c": 0.102}, "Ni": {"c": 0.113, "perpendicular to c": 0.126}, "In": {"c": 0.105, "perpendicular to c": 0.097}}}, "structure": {"cell": {"a": 7.587, "c": 4.035}, "sites": [["La", "3f", 0.4177, 0, 0], ["Ni", "1a", 0, 0, 0], ["Ni", "2d", "1/3", "2/3", 0.5], ["In", "3g", 0.7595, 0, 0.5]], "relaxed_in": "r²SCAN", "starting_structure": "a calculated one from the Materials Project"}, "ground_state": {"method": "r²SCAN", "program": "dft", "energy_above_hull_meV_per_atom": 41, "magnetic_order": "none"}, "notes_on_the_results": {"notes": ["The zone's boundary is listed only where a wave doubles the cell. The softest mode there has 66% of its kinetic energy on La and 29% on In. La moves furthest.", "The remaining notes are on the crystal's structure and ground state.", "The crystal lies 41 meV per atom above another structure of this formula, one from OQMD in space group C2/m."]}, "run_times": {"this_property": ["r²SCAN single point (9 atoms, 576 k-points): 41 s on 4 vCPUs (AMD EPYC).", "r²SCAN single point, 39 runs: from 36 s (9 atoms, 576 k-points) to 4.1 min (36 atoms, 144 k-points) on 16 vCPUs (AMD EPYC), summing to 76 min.", "phonopy, phonon spectrum and thermal properties from given force constants (9 atoms): 2 s on 4 vCPUs (Intel Xeon).", "phonopy, phonon density of states from given force constants (9 atoms): 2 s on 4 vCPUs (Intel Xeon).", "phonopy, phonon dispersion from given force constants (9 atoms): 2 s on 4 vCPUs (Intel Xeon).", "Together these used 20 vCPU-hours."]}}